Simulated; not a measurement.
{"formula": "Sm2Ru2O7", "space_group": "Fd-3m", "property": "band gap and magnetic moments under pressure", "method": {"name": "r²SCAN, from cells of slightly less and more volume with the shape and atoms relaxed, at 0 K", "program": "our DFT code", "known_error": "In our tests of r²SCAN on nine mostly stiff crystals without moments, the gap's dE/d ln V was on average 1.0 eV from the measured one and its dE/dP 7 meV per GPa, though a soft crystal's error per GPa can be many times that, and those tests say nothing of a magnet's slopes; none of those tests used our PAW files with 4f in the core."}, "notes": ["With 4f held in the core, the band edges are those of the other electrons, and the real crystal may have a 4f level between them.", "The remaining notes are on the crystal's structure and ground state.", "Sm is calculated as trivalent, with its 4f electrons held in the core, so their moment and levels are left out. Its PAW file is pslibrary's, regenerated with an added f projector that was set by agreement with VASP.", "Sm's empty 4f level may really lie below the conduction band, and narrow the gap.", "r²SCAN can choose the wrong magnetic order, or give one to a crystal that really has none."], "caution": "Some of these results are doubtful; see the notes after them.", "values": {"gap_slope_with_pressure_meV_per_GPa": -3.1, "gap_slope_with_log_volume_eV": 0.63, "least_direct_gap_slope_with_log_volume_eV": 0.19, "log_moment_slope_with_log_volume": 0.45, "hydrostatic_bulk_modulus_GPa": 206}, "structure": {"origin_choice": 2, "cell": {"a": 10.288}, "sites": [["Sm", "16c", 0, 0, 0], ["Ru", "16d", 0.5, 0.5, 0.5], ["O", "8a", 0.125, 0.125, 0.125], ["O", "48f", 0.4171, 0.125, 0.125]], "relaxed_in": "r²SCAN", "starting_structure": "a calculated one from the Materials Project"}, "ground_state": {"method": "r²SCAN", "program": "our DFT code", "energy_above_hull_meV_per_atom": 0, "band_gap_eV": 0.13, "magnetic_order_without_4f_moments": "antiferromagnetic", "kind_of_order_is_decided_in_this_method": false}, "notes_on_the_results": {"notes": ["With 1% less and more volume (steps of 0.01 in ln V), and the shape and atoms relaxed, in the same magnetic order, the pressure changes by +2.10 and −2.01 GPa, which is a bulk modulus of 206 GPa.", "The r²SCAN gap changes by −7 meV when squeezed and by +6 meV when stretched, so dE/d ln V is 0.63 eV and dE/dP is −3.1 meV per GPa.", "The least direct gap changes by −2 meV when squeezed and by +2 meV when stretched, so its dE/d ln V is 0.19 eV and its dE/dP is −0.9 meV per GPa.", "The integral of the spin density's size, which is 0.32 μB per atom, changes by −0.45% when squeezed and by +0.45% when stretched, so d ln m/d ln V is 0.45.", "A slope of under 1 eV in the volume is within the method's error, so even its sign is unsure.", "The remaining notes are on the crystal's structure and ground state.", "The magnetic order is undecided, since the states that were compared may fill their orbitals differently.", "In its magnetic order, a distortion shifts atoms by up to 0.02 Å, which is averaged out in the structure that is given.", "Without a U, the gap in r²SCAN of a compound with moments on an open d shell can be several times too narrow.", "The ground state leaves out spin–orbit coupling, which is strong on Ru, and can change or remove the moments, and with them the order and any gap."]}, "run_times": {"this_property": ["Our DFT code, r²SCAN relaxation in a fixed cell, 5 runs (44 atoms, 72 k-points, spin-polarised): from 44 s (1 step) to 1.8 min (6 steps) on 16 vCPUs (AMD EPYC), summing to 5.7 min.", "Our DFT code, r²SCAN single point with band energies, 3 runs (44 atoms, 72 k-points, bands at 48 k-points, spin-polarised): 92 s to 1.9 min each on 16 vCPUs (AMD EPYC), summing to 5.0 min.", "Together these used 2.9 vCPU-hours."]}}